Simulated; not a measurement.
{"material": "amorphous SiO₂/largely crystalline HfO₂ with an oxide layer of Th", "family": "dipole layers between amorphous silica and largely crystalline hafnia", "design": {"dopant": "Th", "codopant": null, "share": 50}, "added_cations_1e14_per_cm2": {"Th": 7.26}, "method": "Learned potentials made this structure. NEP89 quenched the two films, and PET-MAD relaxed them, and then, with every mass set to 25 u, melted the middle of the stack at 5000 K, held it at 3200 K for 4.5 ps, cooled it to 1400 K in 9 ps and then to 100 K, and relaxed it. r²SCAN at 500 eV (PAW, Γ point, dipole correction) then relaxed it for up to 12 steps, towards 0.12 eV/Å. Atoms tagged 0 stayed where the potentials put them, and those tagged 2 moved as one body. The undoped stacks' and crystalline oxides' values were calculated beforehand in the DFT code, with the same PAW files. A threshold shift is the vacuum step of a blank, which is the same stack with a layer of HfO₂, less this stack's.", "check_against_measurements": "This method missed its check: for six elements, differences between mean shifts were 0.32 V off, where 0.25 was allowed and predicting no change gives 0.44. That supports a large change's direction, and not its size. The other quantities are unchecked. No measured shift was compared for Th.", "limits": "There is no silicon channel, gate metal or fixed charge, and the layer was put at the interface by hand. The potentials have no explicit long-range electrostatics. PET-MAD's energies favour large dipoles more than r²SCAN's do, so it probably exaggerates differences between layers. The slab's free faces can set its gap. The melt's height is fixed by an assumed volume for each oxide, which the added thickness mostly repeats.", "note": "This is one small glass. Its step scatters from glass to glass by 0.6 to 1.2 V, depending on the layer, so only the mean of many is a prediction. A state's shares are as the DFT code divides it among the atoms, and another division would give other shares.", "zero_of_the_shifts": "The blank only adds HfO₂ to HfO₂, which should shift nothing, yet its vacuum step lies 0.26 ± 0.05 V from that of the stack with no layer, for an unknown cause. So the zero of these shifts is unsure by about that much, and those from the blank were mostly more negative than the measured ones.", "threshold_shift_of_all_cells_V": {"mean": -0.469, "standard_error": 0.066, "cells": 127, "mean_from_the_stack_with_no_layer": -0.197}, "r2SCAN": {"vacuum_step_hafnia_less_silica_eV": -0.842, "slab_gap_eV": 3.551, "highest_filled_state_shares": {"Si": 0.0, "O": 0.94, "Hf": 0.05, "Th": 0.0}, "lowest_empty_state_shares": {"Si": 0.0, "O": 0.44, "Hf": 0.56, "Th": 0.0}, "threshold_shift_V": -0.318, "largest_force_left_eV_per_angstrom": 0.561, "dopants": {"Th": {"effective_coordination_number": 6.01, "oxygen_bond_angstrom": 2.351, "share_of_its_oxygens_on_Si": 0.43, "share_of_its_oxygens_on_Hf": 0.43}}, "Si_O_Si_bridges": 41, "oxygens_on_one_Si": 14, "O_O_bonds": 0}, "structure_from_the_learned_potentials": {"cell_angstrom": [10.5, 10.5, 30.0], "elements": "Si Si O O Si O Si O Si Si O O O O O O Si O O Si O O Si O O O O O Si O O O O Si O O Si Si O O Si O Si Si O O Si Si O O O O O O Si O O O O O O O Si O O Si O Si Si O O Si O O O O O O Hf O Hf O O O Hf O O O O O O O Hf O O Hf O O O Hf O Hf Hf Hf Hf O Hf O Hf Hf O Hf O O O O O Hf O O Hf Hf O O Hf Hf O O O O O O O O O Hf Hf O O O Hf O Hf Hf O O O O Th Th O O Th O O Th O O Th O Th Th O O O O O Th", "tags": "010100001110000111011110010011111110011000011100010101100011100111101110222111122111211111221222111121221221211221212112212121111211122211211112111111111111111111111111", "positions_angstrom": [[4.026, 0.804, 6.091], [8.59, 3.442, 10.546], [7.85, 9.579, 5.245], [7.221, 2.575, 10.74], [6.425, 9.243, 6.002], [7.815, 1.216, 8.459], [9.622, 6.257, 5.92], [5.628, 2.714, 8.738], [4.866, 8.847, 12.519], [2.793, 4.106, 11.512], [1.642, 8.151, 11.279], [0.784, 2.546, 5.4], [5.471, 4.987, 5.451], [0.204, 5.222, 5.22], [9.85, 6.064, 7.539], [7.578, 6.772, 10.105], [6.638, 1.744, 9.485], [2.197, 9.826, 9.397], [6.724, 6.075, 7.512], [7.095, 5.666, 9.065], [0.201, 4.21, 9.627], [3.563, 3.781, 10.124], [1.206, 6.636, 10.894], [9.876, 7.841, 5.573], [8.093, 5.905, 5.41], [6.359, 8.931, 11.906], [2.8, 4.302, 5.339], [1.184, 4.244, 7.413], [3.957, 7.723, 14.415], [5.346, 1.865, 13.952], [1.255, 6.442, 9.251], [1.767, 1.904, 9.289], [8.688, 4.124, 12.004], [4.708, 4.027, 9.032], [5.655, 5.16, 9.65], [3.598, 0.368, 7.624], [8.024, 10.09, 8.368], [2.342, 9.575, 10.982], [2.381, 7.875, 14.531], [4.524, 2.376, 5.935], [1.084, 0.961, 5.703], [5.212, 10.276, 5.618], [9.383, 9.387, 5.815], [7.15, 10.113, 11.105], [8.005, 0.479, 12.166], [6.21, 4.213, 13.568], [1.238, 4.073, 5.801], [2.177, 0.593, 8.413], [4.113, 4.438, 7.592], [8.862, 8.395, 13.076], [6.049, 7.687, 5.604], [3.879, 9.571, 11.487], [2.629, 0.649, 5.222], [8.175, 9.575, 9.925], [9.65, 5.019, 15.979], [6.734, 9.429, 7.605], [9.28, 9.691, 7.42], [1.032, 0.646, 7.291], [6.026, 0.443, 10.244], [2.317, 5.637, 11.538], [1.517, 0.174, 11.792], [10.432, 10.447, 5.122], [4.257, 4.004, 6.034], [8.882, 4.8, 17.463], [4.435, 7.315, 12.867], [0.742, 2.765, 10.188], [9.734, 2.203, 10.452], [0.467, 5.274, 8.433], [4.82, 3.393, 13.836], [4.683, 9.297, 14.146], [1.508, 3.12, 11.56], [6.55, 6.152, 5.918], [5.529, 9.706, 24.067], [7.995, 8.287, 22.724], [2.979, 9.83, 24.18], [9.407, 10.192, 20.142], [10.255, 6.437, 11.52], [0.209, 1.091, 22.141], [2.59, 6.522, 18.755], [0.002, 9.858, 24.223], [9.831, 1.284, 23.87], [1.402, 4.743, 18.575], [1.373, 9.822, 20.411], [1.333, 2.864, 20.569], [9.598, 4.621, 23.737], [1.352, 6.537, 20.456], [2.346, 1.914, 15.906], [0.175, 8.16, 22.126], [3.987, 6.515, 20.328], [0.306, 4.718, 22.147], [3.09, 6.488, 24.107], [8.019, 4.435, 22.553], [5.148, 1.112, 19.991], [0.594, 2.946, 24.016], [8.464, 6.313, 24.198], [6.75, 9.892, 22.497], [4.005, 9.966, 20.352], [1.343, 1.091, 18.44], [5.478, 4.906, 22.08], [1.159, 7.931, 16.112], [5.558, 1.231, 22.261], [5.089, 8.234, 20.05], [4.234, 8.17, 23.618], [1.924, 2.942, 22.491], [8.065, 10.157, 18.57], [2.746, 8.197, 22.204], [1.635, 9.893, 22.573], [0.368, 3.971, 15.945], [4.286, 0.984, 23.871], [0.06, 1.352, 19.922], [4.373, 3.942, 15.298], [9.656, 7.962, 23.775], [0.404, 6.373, 24.079], [6.577, 9.83, 20.354], [2.824, 4.735, 22.263], [9.355, 3.118, 19.772], [5.811, 1.674, 24.878], [5.085, 4.803, 19.993], [9.273, 1.374, 17.997], [8.681, 2.893, 24.579], [6.96, 6.262, 22.68], [0.21, 4.589, 20.099], [8.069, 0.803, 23.149], [1.035, 8.04, 18.374], [4.353, 4.871, 23.772], [7.901, 6.274, 18.793], [8.525, 8.194, 19.037], [5.466, 8.188, 22.038], [4.219, 0.758, 18.146], [3.51, 2.948, 23.941], [9.362, 9.579, 17.04], [6.562, 6.617, 20.282], [4.045, 5.035, 18.229], [5.582, 6.7, 24.054], [2.764, 1.079, 22.349], [1.717, 6.397, 22.509], [7.956, 2.941, 18.097], [6.758, 4.449, 18.858], [6.042, 4.226, 24.558], [6.852, 1.479, 18.95], [2.635, 9.972, 18.687], [9.426, 6.174, 20.089], [10.359, 8.222, 20.001], [6.871, 2.74, 23.639], [2.047, 9.694, 16.707], [4.693, 6.894, 15.54], [8.53, 4.536, 14.889], [8.164, 4.394, 9.255], [7.812, 2.398, 13.811], [8.179, 6.438, 12.248], [4.512, 2.938, 20.25], [7.002, 2.621, 16.292], [0.457, 0.842, 16.236], [7.149, 6.858, 14.286], [9.964, 6.639, 15.829], [2.511, 3.953, 16.698], [7.212, 6.947, 17.035], [3.695, 3.73, 12.768], [6.298, 5.378, 15.72], [6.591, 9.692, 17.199], [5.438, 0.651, 16.014], [8.141, 8.589, 15.448], [0.079, 9.363, 14.85], [7.293, 0.214, 14.864], [3.779, 8.234, 18.457], [9.814, 1.456, 14.149], [2.197, 6.322, 16.707], [10.135, 10.161, 12.783]]}, "structure_after_r2SCAN": {"cell_angstrom": [10.5, 10.5, 30.0], "elements": "Si Si O O Si O Si O Si Si O O O O O O Si O O Si O O Si O O O O O Si O O O O Si O O Si Si O O Si O Si Si O O Si Si O O O O O O Si O O O O O O O Si O O Si O Si Si O O Si O O O O O O Hf O Hf O O O Hf O O O O O O O Hf O O Hf O O O Hf O Hf Hf Hf Hf O Hf O Hf Hf O Hf O O O O O Hf O O Hf Hf O O Hf Hf O O O O O O O O O Hf Hf O O O Hf O Hf Hf O O O O Th Th O O Th O O Th O O Th O Th Th O O O O O Th", "tags": "010100001110000111011110010011111110011000011100010101100011100111101110222111122111211111221222111121221221211221212112212121111211122211211112111111111111111111111111", "positions_angstrom": [[4.026, 0.804, 6.091], [8.71, 3.459, 10.384], [7.85, 9.579, 5.245], [7.319, 2.601, 10.696], [6.425, 9.243, 6.002], [7.815, 1.216, 8.459], [9.622, 6.257, 5.92], [5.628, 2.714, 8.738], [4.897, 8.686, 12.381], [2.805, 4.125, 11.552], [1.637, 8.188, 11.245], [0.784, 2.546, 5.4], [5.471, 4.987, 5.451], [0.204, 5.222, 5.22], [9.85, 6.064, 7.539], [7.649, 6.69, 10.122], [6.656, 1.763, 9.487], [2.184, 9.812, 9.363], [6.724, 6.075, 7.512], [7.118, 5.65, 9.047], [0.112, 4.159, 9.595], [3.625, 3.782, 10.195], [1.212, 6.65, 10.914], [9.876, 7.841, 5.573], [8.093, 5.905, 5.41], [6.4, 8.861, 11.816], [2.8, 4.302, 5.339], [1.184, 4.244, 7.413], [3.85, 7.383, 14.069], [5.505, 1.862, 13.582], [1.277, 6.392, 9.274], [1.834, 1.938, 9.258], [8.804, 4.135, 11.844], [4.717, 4.034, 9.04], [5.677, 5.16, 9.639], [3.598, 0.368, 7.624], [8.024, 10.09, 8.368], [2.412, 9.577, 10.94], [2.297, 7.732, 14.162], [4.524, 2.376, 5.935], [1.084, 0.961, 5.703], [5.212, 10.276, 5.618], [9.383, 9.387, 5.815], [7.146, 10.078, 11.054], [8.027, 0.444, 12.074], [6.262, 4.298, 13.374], [1.238, 4.073, 5.801], [2.177, 0.593, 8.413], [4.113, 4.438, 7.592], [8.873, 8.408, 13.075], [6.049, 7.687, 5.604], [3.954, 9.516, 11.385], [2.629, 0.649, 5.222], [8.191, 9.536, 9.896], [9.725, 5.308, 15.634], [6.734, 9.429, 7.605], [9.28, 9.691, 7.42], [1.032, 0.646, 7.291], [6.04, 0.456, 10.233], [2.301, 5.642, 11.573], [1.643, 0.23, 11.723], [10.432, 10.447, 5.122], [4.257, 4.004, 6.034], [8.975, 4.975, 17.103], [4.418, 7.134, 12.503], [0.775, 2.736, 10.174], [9.786, 2.12, 10.398], [0.467, 5.274, 8.433], [4.965, 3.365, 13.677], [4.685, 8.915, 14.03], [1.517, 3.143, 11.536], [6.55, 6.152, 5.918], [5.722, 9.846, 23.78], [8.188, 8.427, 22.438], [3.173, 9.97, 23.893], [9.591, 10.346, 19.894], [10.267, 6.486, 11.53], [0.398, 1.262, 21.859], [2.816, 6.687, 18.476], [0.196, 9.998, 23.936], [10.024, 1.423, 23.583], [1.678, 4.856, 18.22], [1.558, 9.979, 20.174], [1.552, 2.998, 20.271], [9.791, 4.761, 23.45], [1.596, 6.647, 20.16], [2.354, 2.254, 15.68], [0.357, 8.258, 21.832], [4.231, 6.68, 20.027], [0.492, 4.863, 21.847], [3.284, 6.627, 23.821], [8.212, 4.575, 22.266], [5.316, 1.254, 19.73], [0.788, 3.086, 23.73], [8.657, 6.453, 23.911], [6.944, 10.031, 22.21], [4.194, 10.086, 20.054], [1.49, 1.156, 18.162], [5.674, 5.022, 21.796], [1.226, 8.168, 15.841], [5.752, 1.371, 21.974], [5.322, 8.4, 19.725], [4.427, 8.309, 23.332], [2.117, 3.082, 22.204], [8.254, 10.321, 18.313], [2.94, 8.336, 21.917], [1.829, 10.033, 22.287], [0.497, 4.358, 15.501], [4.479, 1.123, 23.584], [0.267, 1.493, 19.647], [4.734, 3.553, 15.284], [9.849, 8.102, 23.488], [0.597, 6.513, 23.792], [6.774, 10.026, 20.08], [3.018, 4.874, 21.977], [9.589, 3.306, 19.459], [6.005, 1.813, 24.592], [5.28, 4.947, 19.701], [9.462, 1.518, 17.738], [8.875, 3.033, 24.292], [7.153, 6.401, 22.394], [0.503, 4.737, 19.772], [8.263, 0.943, 22.862], [1.253, 8.288, 18.15], [4.547, 5.01, 23.486], [8.077, 6.431, 18.556], [8.688, 8.349, 18.791], [5.641, 8.362, 21.734], [4.354, 0.949, 17.909], [3.703, 3.087, 23.655], [9.507, 9.703, 16.77], [6.807, 6.727, 20.095], [4.298, 5.226, 17.875], [5.776, 6.839, 23.768], [2.957, 1.218, 22.063], [1.91, 6.537, 22.223], [8.194, 3.105, 17.859], [6.958, 4.578, 18.608], [6.235, 4.366, 24.272], [6.977, 1.662, 18.595], [2.785, 10.086, 18.411], [9.704, 6.317, 19.7], [10.535, 8.38, 19.728], [7.064, 2.88, 23.352], [2.24, 9.865, 16.381], [4.329, 6.187, 15.02], [8.604, 4.907, 14.515], [8.153, 4.339, 9.096], [7.935, 2.422, 13.498], [8.193, 6.386, 12.323], [4.712, 3.092, 19.978], [7.307, 2.838, 16.017], [0.615, 1.014, 15.929], [6.945, 7.018, 14.23], [9.98, 6.93, 15.628], [2.669, 4.374, 16.149], [7.145, 7.068, 16.912], [3.616, 3.793, 12.91], [6.391, 5.379, 15.62], [6.713, 9.85, 17.056], [5.607, 1.016, 15.954], [8.069, 8.729, 15.304], [0.285, 9.578, 14.573], [7.336, 0.372, 14.727], [3.996, 8.382, 18.152], [9.886, 1.493, 13.87], [2.291, 6.62, 16.504], [10.194, 10.104, 12.547]]}, "run_times": ["melt and quench of 2 cells with the learned potential PET-MAD, 64 runs (168 atoms): 2,776 to 5,001 s each on 4 vCPUs (AMD EPYC, Intel Xeon).", "r²SCAN relaxation, 127 runs (168 atoms): 162 to 802 s each on 16 vCPUs (AMD EPYC, Intel Xeon).", "HSE06 single point, 4 runs (168 atoms): 509 to 933 s each on 16 vCPUs (AMD EPYC, Intel Xeon)."]}